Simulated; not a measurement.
{"material": "amorphous Sc₀.₆Ta₀.₄O₁.₉ on GaN", "family": "amorphous insulators on GaN and silicon carbide", "design": {"channel": "GaN", "host": "Sc", "guest": "Ta", "share": 0.4, "nitrogen": 0}, "what": "one periodic stack of amorphous Sc₀.₆Ta₀.₄O₁.₉ and GaN(0001), with two interfaces", "formula": "Ga120Sc23Ta15H18N120O81", "method": "Quenched from the melt with the learned potential PET-MAD, and partly relaxed in r²SCAN with the channel's inner planes held. The barriers use this stack's line-up, HSE06 edges for the channel, and dielectric-dependent PBE0 edges for the vibrating glass. The channel is two mirrored halves, whose backs are capped with hydrogen and face each other across a gap.", "check_against_measurements": {"summary": "Barriers for holes were compared with 18 photoemission values from three groups, mostly of simple oxides on GaN. A change of insulator within one group's values was 0.63 eV off, against 1.03 eV for predicting no change, but among the metal oxides alone it was hardly better than predicting no change. Barriers for electrons failed the same check (1.6 eV off, no better than no change), and oxynitrides, the interface's own dipole and the other properties are unchecked.", "properties": {"barrier for holes": {"bar": "missed, with an error in a change of 0.63 eV, where 0.5 was allowed and predicting no change gives 1.03", "least_change_taken_as_resolved": "0.65 eV"}}, "failed": {"barrier for electrons": "an error in a change of 1.63 eV, against a bar of 0.50 and 1.60 for predicting no change"}}, "known_limit": "Against 12 measured cases on GaN and SiC, ten of this method's conduction edges were within about 0.8 eV, as often high as low. MgO's was about 3 eV too low, and that of an oxide of Al and Ti 1.5 eV too high. So a change in the barrier for electrons between insulators was no better than predicting none.", "caveats": ["By our own rule, a cell is partly crystallised if its cations' strongest Bragg peak is over half a perfect crystal's. Glassy ones have 0.15 to 0.4 of it, and some lie between.", "The hybrid's gaps of these glasses can miss those of real films by about 2 eV either way. Silica's is 9.9 eV against a measured 8.9 (Afanas'ev and Stesmans, 2000), and MgO's barriers on GaN are 2.3 eV for holes and 0.1 for electrons, against a measured 1.2 and 2.8 (Supardan and colleagues, 2019)."], "quench_ps": 13.8, "partly_crystallised": false, "strongest_bragg_peak_of_the_cations": 0.246, "barriers_ev": {"electrons": 1.45, "holes": 1.169}, "r2scan_gap_at_one_k_point_ev": 2.41, "largest_force_left_ev_angstrom": 0.232, "structure_from_learned_potential": {"lattice_angstrom": [[9.567, 5.524, 0.0], [-9.567, 5.524, 0.0], [0.0, 0.0, 47.589]], "sites_fractional": [["Ga", 0.9983, 0.5004, 0.5898], ["Ga", 0.1674, 0.8323, 0.5922], ["Ga", 0.9967, 0.9984, 0.5906], ["Ga", 0.1617, 0.33, 0.5875], ["Ga", 0.33, 0.6631, 0.5893], ["Ga", 0.3314, 0.1663, 0.5881], ["Ga", 0.498, 0.5003, 0.5877], ["Ga", 0.6724, 0.8291, 0.5883], ["Ga", 0.4981, 0.9989, 0.5894], ["Ga", 0.6686, 0.3381, 0.5899], ["Ga", 0.8237, 0.6716, 0.5932], ["Ga", 0.8302, 0.1659, 0.5887], ["N", 0.1643, 0.6673, 0.5763], ["N", 0.3309, 0.9972, 0.5768], ["N", 0.1638, 0.1645, 0.5752], ["N", 0.3282, 0.4967, 0.5757], ["N", 0.5018, 0.832, 0.5779], ["N", 0.4998, 0.3322, 0.5763], ["N", 0.6621, 0.6595, 0.573], ["N", 0.8345, 0.0036, 0.5758], ["N", 0.6636, 0.1669, 0.5763], ["N", 0.8338, 0.5046, 0.5773], ["N", 0.9994, 0.8312, 0.5782], ["N", 0.996, 0.3336, 0.5757], ["Ga", 0.1657, 0.667, 0.5354], ["Ga", 0.3322, 0.9988, 0.5353], ["Ga", 0.1657, 0.1657, 0.5347], ["Ga", 0.333, 0.4998, 0.5347], ["Ga", 0.5007, 0.833, 0.5356], ["Ga", 0.5007, 0.3337, 0.5351], ["Ga", 0.6673, 0.6657, 0.5338], ["Ga", 0.8342, 0.0006, 0.535], ["Ga", 0.6664, 0.1671, 0.5352], ["Ga", 0.8335, 0.5017, 0.536], ["Ga", 0.9994, 0.8321, 0.5365], ["Ga", 0.9992, 0.3337, 0.5348], ["N", 0.0, 0.5, 0.5216], ["N", 0.1667, 0.8333, 0.5216], ["N", 0.0, 0.0, 0.5216], ["N", 0.1667, 0.3333, 0.5216], ["N", 0.3333, 0.6667, 0.5216], ["N", 0.3333, 0.1667, 0.5216], ["N", 0.5, 0.5, 0.5216], ["N", 0.6667, 0.8333, 0.5216], ["N", 0.5, 0.0, 0.5216], ["N", 0.6667, 0.3333, 0.5216], ["N", 0.8333, 0.6667, 0.5216], ["N", 0.8333, 0.1667, 0.5216], ["Ga", 0.0, 0.5, 0.4804], ["Ga", 0.1667, 0.8333, 0.4804], ["Ga", 0.0, 0.0, 0.4804], ["Ga", 0.1667, 0.3333, 0.4804], ["Ga", 0.3333, 0.6667, 0.4804], ["Ga", 0.3333, 0.1667, 0.4804], ["Ga", 0.5, 0.5, 0.4804], ["Ga", 0.6667, 0.8333, 0.4804], ["Ga", 0.5, 0.0, 0.4804], ["Ga", 0.6667, 0.3333, 0.4804], ["Ga", 0.8333, 0.6667, 0.4804], ["Ga", 0.8333, 0.1667, 0.4804], ["N", 0.1667, 0.6667, 0.467], ["N", 0.3333, 1.0, 0.467], ["N", 0.1667, 0.1667, 0.467], ["N", 0.3333, 0.5, 0.467], ["N", 0.5, 0.8333, 0.467], ["N", 0.5, 0.3333, 0.467], ["N", 0.6667, 0.6667, 0.467], ["N", 0.8333, 1.0, 0.467], ["N", 0.6667, 0.1667, 0.467], ["N", 0.8333, 0.5, 0.467], ["N", 0.0, 0.8333, 0.467], ["N", 1.0, 0.3333, 0.467], ["Ga", 0.1667, 0.6667, 0.4259], ["Ga", 0.3333, 1.0, 0.4259], ["Ga", 0.1667, 0.1667, 0.4259], ["Ga", 0.3333, 0.5, 0.4259], ["Ga", 0.5, 0.8333, 0.4259], ["Ga", 0.5, 0.3333, 0.4259], ["Ga", 0.6667, 0.6667, 0.4259], ["Ga", 0.8333, 1.0, 0.4259], ["Ga", 0.6667, 0.1667, 0.4259], ["Ga", 0.8333, 0.5, 0.4259], ["Ga", 0.0, 0.8333, 0.4259], ["Ga", 1.0, 0.3333, 0.4259], ["N", 0.0, 0.5, 0.4124], ["N", 0.1667, 0.8333, 0.4124], ["N", 0.0, 0.0, 0.4124], ["N", 0.1667, 0.3333, 0.4124], ["N", 0.3333, 0.6667, 0.4124], ["N", 0.3333, 0.1667, 0.4124], ["N", 0.5, 0.5, 0.4124], ["N", 0.6667, 0.8333, 0.4124], ["N", 0.5, 0.0, 0.4124], ["N", 0.6667, 0.3333, 0.4124], ["N", 0.8333, 0.6667, 0.4124], ["N", 0.8333, 0.1667, 0.4124], ["Ga", 0.0, 0.5, 0.3713], ["Ga", 0.1667, 0.8333, 0.3713], ["Ga", 0.0, 0.0, 0.3713], ["Ga", 0.1667, 0.3333, 0.3713], ["Ga", 0.3333, 0.6667, 0.3713], ["Ga", 0.3333, 0.1667, 0.3713], ["Ga", 0.5, 0.5, 0.3713], ["Ga", 0.6667, 0.8333, 0.3713], ["Ga", 0.5, 0.0, 0.3713], ["Ga", 0.6667, 0.3333, 0.3713], ["Ga", 0.8333, 0.6667, 0.3713], ["Ga", 0.8333, 0.1667, 0.3713], ["N", 0.1667, 0.6667, 0.3578], ["N", 0.3333, 1.0, 0.3578], ["N", 0.1667, 0.1667, 0.3578], ["N", 0.3333, 0.5, 0.3578], ["N", 0.5, 0.8333, 0.3578], ["N", 0.5, 0.3333, 0.3578], ["N", 0.6667, 0.6667, 0.3578], ["N", 0.8333, 1.0, 0.3578], ["N", 0.6667, 0.1667, 0.3578], ["N", 0.8333, 0.5, 0.3578], ["N", 0.0, 0.8333, 0.3578], ["N", 1.0, 0.3333, 0.3578], ["H", 0.3333, 1.0, 0.3364], ["H", 0.1667, 0.1667, 0.3364], ["H", 0.3333, 0.5, 0.3364], ["H", 0.5, 0.8333, 0.3364], ["H", 0.6667, 0.6667, 0.3364], ["H", 0.6667, 0.1667, 0.3364], ["H", 0.8333, 0.5, 0.3364], ["H", 0.0, 0.8333, 0.3364], ["H", 1.0, 0.3333, 0.3364], ["Ga", 0.0043, 0.5006, 0.9999], ["Ga", 0.1655, 0.8313, 0.9998], ["Ga", 0.9991, 0.9946, 0.9982], ["Ga", 0.1694, 0.333, 0.0012], ["Ga", 0.3391, 0.6698, 0.0009], ["Ga", 0.3347, 0.1675, 0.9997], ["Ga", 0.5039, 0.5033, 0.0005], ["Ga", 0.6712, 0.837, 0.999], ["Ga", 0.501, 0.0019, 0.9987], ["Ga", 0.6701, 0.3333, 0.0008], ["Ga", 0.8342, 0.6673, 0.0015], ["Ga", 0.8382, 0.1653, 0.9997], ["N", 0.1696, 0.6671, 0.0137], ["N", 0.3334, 0.9997, 0.0125], ["N", 0.1657, 0.1629, 0.0127], ["N", 0.3368, 0.501, 0.0136], ["N", 0.5055, 0.8386, 0.0134], ["N", 0.5028, 0.3346, 0.0135], ["N", 0.6678, 0.6698, 0.0136], ["N", 0.8369, 0.9998, 0.0136], ["N", 0.67, 0.1664, 0.0125], ["N", 0.8368, 0.5, 0.0134], ["N", 0.0011, 0.8322, 0.014], ["N", 0.0023, 0.3336, 0.0137], ["Ga", 0.167, 0.6668, 0.0545], ["Ga", 0.3335, 0.9998, 0.054], ["Ga", 0.166, 0.1653, 0.0541], ["Ga", 0.3339, 0.5003, 0.0547], ["Ga", 0.5014, 0.8346, 0.0543], ["Ga", 0.5002, 0.3334, 0.0545], ["Ga", 0.6667, 0.6676, 0.0546], ["Ga", 0.834, 0.9998, 0.0542], ["Ga", 0.6672, 0.1661, 0.0541], ["Ga", 0.8342, 0.5, 0.0546], ["Ga", 0.0005, 0.8339, 0.0546], ["Ga", 0.0, 0.3333, 0.0546], ["N", 0.0, 0.5, 0.068], ["N", 0.1667, 0.8333, 0.068], ["N", 0.0, 0.0, 0.068], ["N", 0.1667, 0.3333, 0.068], ["N", 0.3333, 0.6667, 0.068], ["N", 0.3333, 0.1667, 0.068], ["N", 0.5, 0.5, 0.068], ["N", 0.6667, 0.8333, 0.068], ["N", 0.5, 0.0, 0.068], ["N", 0.6667, 0.3333, 0.068], ["N", 0.8333, 0.6667, 0.068], ["N", 0.8333, 0.1667, 0.068], ["Ga", 0.0, 0.5, 0.1091], ["Ga", 0.1667, 0.8333, 0.1091], ["Ga", 0.0, 0.0, 0.1091], ["Ga", 0.1667, 0.3333, 0.1091], ["Ga", 0.3333, 0.6667, 0.1091], ["Ga", 0.3333, 0.1667, 0.1091], ["Ga", 0.5, 0.5, 0.1091], ["Ga", 0.6667, 0.8333, 0.1091], ["Ga", 0.5, 0.0, 0.1091], ["Ga", 0.6667, 0.3333, 0.1091], ["Ga", 0.8333, 0.6667, 0.1091], ["Ga", 0.8333, 0.1667, 0.1091], ["N", 0.1667, 0.6667, 0.1226], ["N", 0.3333, 1.0, 0.1226], ["N", 0.1667, 0.1667, 0.1226], ["N", 0.3333, 0.5, 0.1226], ["N", 0.5, 0.8333, 0.1226], ["N", 0.5, 0.3333, 0.1226], ["N", 0.6667, 0.6667, 0.1226], ["N", 0.8333, 1.0, 0.1226], ["N", 0.6667, 0.1667, 0.1226], ["N", 0.8333, 0.5, 0.1226], ["N", 0.0, 0.8333, 0.1226], ["N", 1.0, 0.3333, 0.1226], ["Ga", 0.1667, 0.6667, 0.1637], ["Ga", 0.3333, 1.0, 0.1637], ["Ga", 0.1667, 0.1667, 0.1637], ["Ga", 0.3333, 0.5, 0.1637], ["Ga", 0.5, 0.8333, 0.1637], ["Ga", 0.5, 0.3333, 0.1637], ["Ga", 0.6667, 0.6667, 0.1637], ["Ga", 0.8333, 1.0, 0.1637], ["Ga", 0.6667, 0.1667, 0.1637], ["Ga", 0.8333, 0.5, 0.1637], ["Ga", 0.0, 0.8333, 0.1637], ["Ga", 1.0, 0.3333, 0.1637], ["N", 0.0, 0.5, 0.1772], ["N", 0.1667, 0.8333, 0.1772], ["N", 0.0, 0.0, 0.1772], ["N", 0.1667, 0.3333, 0.1772], ["N", 0.3333, 0.6667, 0.1772], ["N", 0.3333, 0.1667, 0.1772], ["N", 0.5, 0.5, 0.1772], ["N", 0.6667, 0.8333, 0.1772], ["N", 0.5, 0.0, 0.1772], ["N", 0.6667, 0.3333, 0.1772], ["N", 0.8333, 0.6667, 0.1772], ["N", 0.8333, 0.1667, 0.1772], ["Ga", 0.0, 0.5, 0.2183], ["Ga", 0.1667, 0.8333, 0.2183], ["Ga", 0.0, 0.0, 0.2183], ["Ga", 0.1667, 0.3333, 0.2183], ["Ga", 0.3333, 0.6667, 0.2183], ["Ga", 0.3333, 0.1667, 0.2183], ["Ga", 0.5, 0.5, 0.2183], ["Ga", 0.6667, 0.8333, 0.2183], ["Ga", 0.5, 0.0, 0.2183], ["Ga", 0.6667, 0.3333, 0.2183], ["Ga", 0.8333, 0.6667, 0.2183], ["Ga", 0.8333, 0.1667, 0.2183], ["N", 0.1667, 0.6667, 0.2318], ["N", 0.3333, 1.0, 0.2318], ["N", 0.1667, 0.1667, 0.2318], ["N", 0.3333, 0.5, 0.2318], ["N", 0.5, 0.8333, 0.2318], ["N", 0.5, 0.3333, 0.2318], ["N", 0.6667, 0.6667, 0.2318], ["N", 0.8333, 1.0, 0.2318], ["N", 0.6667, 0.1667, 0.2318], ["N", 0.8333, 0.5, 0.2318], ["N", 0.0, 0.8333, 0.2318], ["N", 1.0, 0.3333, 0.2318], ["H", 0.3333, 1.0, 0.2532], ["H", 0.1667, 0.1667, 0.2532], ["H", 0.3333, 0.5, 0.2532], ["H", 0.5, 0.8333, 0.2532], ["H", 0.6667, 0.6667, 0.2532], ["H", 0.6667, 0.1667, 0.2532], ["H", 0.8333, 0.5, 0.2532], ["H", 0.0, 0.8333, 0.2532], ["H", 1.0, 0.3333, 0.2532], ["O", 0.452, 0.6841, 0.8717], ["Ta", 0.1871, 0.1729, 0.651], ["Ta", 0.5765, 0.5587, 0.7744], ["Ta", 0.7683, 0.1741, 0.8905], ["Ta", 0.5419, 0.8407, 0.6831], ["O", 0.6169, 0.8439, 0.6485], ["O", 0.3214, 0.1792, 0.6265], ["O", 0.6105, 0.607, 0.8182], ["O", 0.4128, 0.4003, 0.7857], ["O", 0.2899, 0.82, 0.8031], ["O", 0.1785, 0.8254, 0.6325], ["Sc", 0.4882, 0.3527, 0.6993], ["O", 0.3047, 0.0566, 0.9065], ["O", 0.1626, 0.4816, 0.9083], ["Ta", 0.0031, 0.4001, 0.7581], ["Sc", 0.2601, 0.6591, 0.8825], ["Sc", 0.4714, 0.1493, 0.933], ["O", 0.3392, 0.7898, 0.6759], ["O", 0.8255, 0.3063, 0.6715], ["Ta", 0.4374, 0.783, 0.7898], ["O", 0.769, 0.5946, 0.7828], ["O", 0.3545, 0.7873, 0.9131], ["O", 0.5168, 0.5053, 0.9606], ["O", 0.9952, 0.9301, 0.9068], ["O", 0.5375, 0.8287, 0.8223], ["Sc", 0.7632, 0.2692, 0.716], ["O", 0.0119, 0.4828, 0.6298], ["O", 0.3555, 0.6961, 0.9629], ["O", 0.7934, 0.5754, 0.9116], ["O", 0.8436, 0.8732, 0.8262], ["O", 0.2142, 0.2464, 0.9041], ["Ta", 0.1936, 0.8187, 0.8357], ["O", 0.5001, 0.1951, 0.6713], ["Sc", 0.1768, 0.3778, 0.8051], ["O", 0.3525, 0.862, 0.8587], ["O", 0.6878, 0.3383, 0.6293], ["O", 0.1703, 0.3687, 0.7558], ["O", 0.052, 0.5815, 0.7501], ["O", 0.7629, 0.8, 0.6177], ["O", 0.9669, 0.2978, 0.7216], ["Sc", 0.8495, 0.003, 0.9375], ["O", 0.5096, 0.3558, 0.9186], ["Ta", 0.6518, 0.6733, 0.6494], ["Sc", 0.1076, 0.3181, 0.8792], ["Sc", 0.4384, 0.5922, 0.8366], ["O", 0.1015, 0.6453, 0.8533], ["O", 0.0298, 0.8061, 0.8137], ["O", 0.0257, 0.4968, 0.961], ["O", 0.9056, 0.3615, 0.8785], ["Ta", 0.6646, 0.4842, 0.9409], ["O", 0.9733, 0.9545, 0.9601], ["O", 0.0201, 0.6647, 0.6709], ["O", 0.311, 0.3224, 0.6744], ["Ta", 0.1574, 0.061, 0.8889], ["O", 0.5884, 0.5158, 0.7363], ["O", 0.1836, 0.3393, 0.9621], ["O", 0.523, 0.6536, 0.6828], ["Sc", 0.8147, 0.5011, 0.6645], ["O", 0.1348, 0.4754, 0.675], ["O", 0.0696, 0.1316, 0.86], ["O", 0.2392, 0.4324, 0.847], ["O", 0.1353, 0.8025, 0.9613], ["Sc", 0.3283, 0.9822, 0.6673], ["Ta", 0.822, 0.6981, 0.8199], ["Sc", 0.1864, 0.6728, 0.9409], ["Ta", 0.4113, 0.0384, 0.7419], ["O", 0.1658, 0.0133, 0.6719], ["O", 0.6387, 0.5117, 0.6741], ["O", 0.47, 0.9204, 0.7601], ["O", 0.1245, 0.2954, 0.6264], ["O", 0.0081, 0.3768, 0.7975], ["O", 0.066, 0.6868, 0.909], ["O", 0.5489, 0.711, 0.7688], ["Sc", 0.1675, 0.3339, 0.7082], ["O", 0.3246, 0.594, 0.8011], ["O", 0.9375, 0.1839, 0.9088], ["O", 0.5, 0.0257, 0.6289], ["O", 0.3178, 0.9604, 0.7095], ["O", 0.3016, 0.0744, 0.7653], ["O", 0.6711, 0.3422, 0.961], ["Sc", 0.9203, 0.5537, 0.8821], ["O", 0.8093, 0.3418, 0.7557], ["O", 0.3072, 0.2796, 0.7241], ["O", 0.8132, 0.6497, 0.9627], ["O", 0.1309, 0.1742, 0.7985], ["Sc", 0.5467, 0.8946, 0.8663], ["O", 0.8241, 0.178, 0.6285], ["Ta", 0.1753, 0.6484, 0.6551], ["O", 0.0302, 0.0087, 0.6288], ["Sc", 0.3373, 0.3357, 0.9396], ["O", 0.8716, 0.1667, 0.9613], ["O", 0.8312, 0.6103, 0.8514], ["O", 0.829, 0.6376, 0.6327], ["Sc", 0.5135, 0.8592, 0.94], ["O", 0.6406, 0.2046, 0.9083], ["Sc", 0.2638, 0.2353, 0.7643], ["Ta", 0.6363, 0.1719, 0.651], ["O", 0.5176, 0.5427, 0.625], ["O", 0.179, 0.9765, 0.8526], ["O", 0.619, 0.049, 0.6828], ["Sc", 0.0475, 0.0171, 0.8256], ["O", 0.8681, 0.7386, 0.7322], ["O", 0.5506, 0.2089, 0.7279], ["O", 0.7908, 0.4549, 0.7075], ["O", 0.3499, 0.1891, 0.961], ["Sc", 0.7105, 0.7175, 0.7122], ["Sc", 0.9773, 0.7792, 0.9361], ["Sc", 0.9879, 0.8304, 0.6531], ["O", 0.292, 0.6496, 0.6267], ["Sc", 0.8613, 0.5704, 0.7434], ["O", 0.6518, 0.866, 0.7143], ["Sc", 0.03, 0.3405, 0.9413], ["Ta", 0.9878, 0.3109, 0.6516], ["O", 0.8191, 0.7887, 0.6752], ["O", 0.6778, 0.8611, 0.96], ["O", 0.6953, 0.0884, 0.8567], ["O", 0.0353, 0.2008, 0.6751], ["O", 0.6698, 0.9665, 0.9066], ["O", 0.4981, 0.013, 0.9592]]}, "structure_after_r2scan": {"lattice_angstrom": [[9.567, 5.524, 0.0], [-9.567, 5.524, 0.0], [0.0, 0.0, 47.589]], "sites_fractional": [["Ga", 0.9977, 0.4994, 0.5896], ["Ga", 0.1657, 0.8287, 0.5904], ["Ga", 0.9971, 0.998, 0.5904], ["Ga", 0.1613, 0.3288, 0.5878], ["Ga", 0.3311, 0.6631, 0.5894], ["Ga", 0.3317, 0.1671, 0.5876], ["Ga", 0.4988, 0.4996, 0.5879], ["Ga", 0.673, 0.8292, 0.5879], ["Ga", 0.4993, 0.001, 0.5888], ["Ga", 0.6686, 0.3369, 0.5901], ["Ga", 0.8266, 0.6708, 0.5923], ["Ga", 0.8285, 0.1652, 0.5884], ["N", 0.1648, 0.6639, 0.5757], ["N", 0.3299, 0.9971, 0.5764], ["N", 0.1632, 0.1641, 0.5751], ["N", 0.3289, 0.4958, 0.5761], ["N", 0.5021, 0.8322, 0.5777], ["N", 0.5011, 0.3327, 0.5761], ["N", 0.6631, 0.6595, 0.5731], ["N", 0.8351, 0.0036, 0.5757], ["N", 0.6649, 0.1684, 0.5756], ["N", 0.8338, 0.5039, 0.5772], ["N", 0.999, 0.8314, 0.5775], ["N", 0.996, 0.333, 0.5758], ["Ga", 0.1659, 0.6663, 0.535], ["Ga", 0.3322, 0.9991, 0.5351], ["Ga", 0.1656, 0.1659, 0.5346], ["Ga", 0.333, 0.4995, 0.5349], ["Ga", 0.5006, 0.8331, 0.5355], ["Ga", 0.5011, 0.3338, 0.535], ["Ga", 0.6672, 0.6655, 0.5339], ["Ga", 0.8345, 0.0009, 0.5349], ["Ga", 0.6667, 0.1676, 0.5349], ["Ga", 0.8334, 0.5013, 0.5359], ["Ga", 0.9992, 0.8324, 0.536], ["Ga", 0.9994, 0.3337, 0.5349], ["N", 0.0, 0.5, 0.5216], ["N", 0.1667, 0.8333, 0.5216], ["N", 0.0, 0.0, 0.5216], ["N", 0.1667, 0.3333, 0.5216], ["N", 0.3333, 0.6667, 0.5216], ["N", 0.3333, 0.1667, 0.5216], ["N", 0.5, 0.5, 0.5216], ["N", 0.6667, 0.8333, 0.5216], ["N", 0.5, 0.0, 0.5216], ["N", 0.6667, 0.3333, 0.5216], ["N", 0.8333, 0.6667, 0.5216], ["N", 0.8333, 0.1667, 0.5216], ["Ga", 0.0, 0.5, 0.4804], ["Ga", 0.1667, 0.8333, 0.4804], ["Ga", 0.0, 0.0, 0.4804], ["Ga", 0.1667, 0.3333, 0.4804], ["Ga", 0.3333, 0.6667, 0.4804], ["Ga", 0.3333, 0.1667, 0.4804], ["Ga", 0.5, 0.5, 0.4804], ["Ga", 0.6667, 0.8333, 0.4804], ["Ga", 0.5, 0.0, 0.4804], ["Ga", 0.6667, 0.3333, 0.4804], ["Ga", 0.8333, 0.6667, 0.4804], ["Ga", 0.8333, 0.1667, 0.4804], ["N", 0.1667, 0.6667, 0.467], ["N", 0.3333, 1.0, 0.467], ["N", 0.1667, 0.1667, 0.467], ["N", 0.3333, 0.5, 0.467], ["N", 0.5, 0.8333, 0.467], ["N", 0.5, 0.3333, 0.467], ["N", 0.6667, 0.6667, 0.467], ["N", 0.8333, 1.0, 0.467], ["N", 0.6667, 0.1667, 0.467], ["N", 0.8333, 0.5, 0.467], ["N", 0.0, 0.8333, 0.467], ["N", 1.0, 0.3333, 0.467], ["Ga", 0.1667, 0.6667, 0.4259], ["Ga", 0.3333, 1.0, 0.4259], ["Ga", 0.1667, 0.1667, 0.4259], ["Ga", 0.3333, 0.5, 0.4259], ["Ga", 0.5, 0.8333, 0.4259], ["Ga", 0.5, 0.3333, 0.4259], ["Ga", 0.6667, 0.6667, 0.4259], ["Ga", 0.8333, 1.0, 0.4259], ["Ga", 0.6667, 0.1667, 0.4259], ["Ga", 0.8333, 0.5, 0.4259], ["Ga", 0.0, 0.8333, 0.4259], ["Ga", 1.0, 0.3333, 0.4259], ["N", 0.0, 0.5, 0.4124], ["N", 0.1667, 0.8333, 0.4124], ["N", 0.0, 0.0, 0.4124], ["N", 0.1667, 0.3333, 0.4124], ["N", 0.3333, 0.6667, 0.4124], ["N", 0.3333, 0.1667, 0.4124], ["N", 0.5, 0.5, 0.4124], ["N", 0.6667, 0.8333, 0.4124], ["N", 0.5, 0.0, 0.4124], ["N", 0.6667, 0.3333, 0.4124], ["N", 0.8333, 0.6667, 0.4124], ["N", 0.8333, 0.1667, 0.4124], ["Ga", 0.0, 0.5, 0.3713], ["Ga", 0.1667, 0.8333, 0.3713], ["Ga", 0.0, 0.0, 0.3713], ["Ga", 0.1667, 0.3333, 0.3713], ["Ga", 0.3333, 0.6667, 0.3713], ["Ga", 0.3333, 0.1667, 0.3713], ["Ga", 0.5, 0.5, 0.3713], ["Ga", 0.6667, 0.8333, 0.3713], ["Ga", 0.5, 0.0, 0.3713], ["Ga", 0.6667, 0.3333, 0.3713], ["Ga", 0.8333, 0.6667, 0.3713], ["Ga", 0.8333, 0.1667, 0.3713], ["N", 0.1667, 0.6667, 0.3578], ["N", 0.3333, 1.0, 0.3578], ["N", 0.1667, 0.1667, 0.3578], ["N", 0.3333, 0.5, 0.3578], ["N", 0.5, 0.8333, 0.3578], ["N", 0.5, 0.3333, 0.3578], ["N", 0.6667, 0.6667, 0.3578], ["N", 0.8333, 1.0, 0.3578], ["N", 0.6667, 0.1667, 0.3578], ["N", 0.8333, 0.5, 0.3578], ["N", 0.0, 0.8333, 0.3578], ["N", 1.0, 0.3333, 0.3578], ["H", 0.3333, 1.0, 0.3364], ["H", 0.1667, 0.1667, 0.3364], ["H", 0.3333, 0.5, 0.3364], ["H", 0.5, 0.8333, 0.3364], ["H", 0.6667, 0.6667, 0.3364], ["H", 0.6667, 0.1667, 0.3364], ["H", 0.8333, 0.5, 0.3364], ["H", 0.0, 0.8333, 0.3364], ["H", 1.0, 0.3333, 0.3364], ["Ga", 0.0038, 0.5023, 0.0004], ["Ga", 0.166, 0.8323, 0.0003], ["Ga", 0.9984, 0.9961, 0.9991], ["Ga", 0.1685, 0.334, 0.0019], ["Ga", 0.3372, 0.6704, 0.0011], ["Ga", 0.3338, 0.1682, 0.0006], ["Ga", 0.5034, 0.5044, 0.0007], ["Ga", 0.67, 0.8377, 0.9993], ["Ga", 0.4999, 0.0024, 0.999], ["Ga", 0.6688, 0.3342, 0.0011], ["Ga", 0.8333, 0.6676, 0.0011], ["Ga", 0.8368, 0.1661, 0.0004], ["N", 0.1689, 0.6679, 0.0142], ["N", 0.3333, 0.0007, 0.0131], ["N", 0.165, 0.164, 0.0134], ["N", 0.3367, 0.5022, 0.0138], ["N", 0.5045, 0.8391, 0.0136], ["N", 0.5025, 0.3361, 0.0139], ["N", 0.6679, 0.6707, 0.0136], ["N", 0.8356, 0.0004, 0.0139], ["N", 0.6688, 0.1674, 0.0128], ["N", 0.8357, 0.5008, 0.0135], ["N", 0.0001, 0.8322, 0.014], ["N", 0.0015, 0.3347, 0.0141], ["Ga", 0.1669, 0.6669, 0.0547], ["Ga", 0.3334, 0.9998, 0.0542], ["Ga", 0.1658, 0.1655, 0.0544], ["Ga", 0.334, 0.5006, 0.0548], ["Ga", 0.5012, 0.8347, 0.0543], ["Ga", 0.5003, 0.3338, 0.0547], ["Ga", 0.6668, 0.6678, 0.0545], ["Ga", 0.8337, 0.9997, 0.0544], ["Ga", 0.6668, 0.1662, 0.0542], ["Ga", 0.834, 0.5003, 0.0546], ["Ga", 0.0002, 0.8336, 0.0546], ["Ga", 0.9999, 0.3335, 0.0547], ["N", 0.0, 0.5, 0.068], ["N", 0.1667, 0.8333, 0.068], ["N", 0.0, 0.0, 0.068], ["N", 0.1667, 0.3333, 0.068], ["N", 0.3333, 0.6667, 0.068], ["N", 0.3333, 0.1667, 0.068], ["N", 0.5, 0.5, 0.068], ["N", 0.6667, 0.8333, 0.068], ["N", 0.5, 0.0, 0.068], ["N", 0.6667, 0.3333, 0.068], ["N", 0.8333, 0.6667, 0.068], ["N", 0.8333, 0.1667, 0.068], ["Ga", 0.0, 0.5, 0.1091], ["Ga", 0.1667, 0.8333, 0.1091], ["Ga", 0.0, 0.0, 0.1091], ["Ga", 0.1667, 0.3333, 0.1091], ["Ga", 0.3333, 0.6667, 0.1091], ["Ga", 0.3333, 0.1667, 0.1091], ["Ga", 0.5, 0.5, 0.1091], ["Ga", 0.6667, 0.8333, 0.1091], ["Ga", 0.5, 0.0, 0.1091], ["Ga", 0.6667, 0.3333, 0.1091], ["Ga", 0.8333, 0.6667, 0.1091], ["Ga", 0.8333, 0.1667, 0.1091], ["N", 0.1667, 0.6667, 0.1226], ["N", 0.3333, 1.0, 0.1226], ["N", 0.1667, 0.1667, 0.1226], ["N", 0.3333, 0.5, 0.1226], ["N", 0.5, 0.8333, 0.1226], ["N", 0.5, 0.3333, 0.1226], ["N", 0.6667, 0.6667, 0.1226], ["N", 0.8333, 1.0, 0.1226], ["N", 0.6667, 0.1667, 0.1226], ["N", 0.8333, 0.5, 0.1226], ["N", 0.0, 0.8333, 0.1226], ["N", 1.0, 0.3333, 0.1226], ["Ga", 0.1667, 0.6667, 0.1637], ["Ga", 0.3333, 1.0, 0.1637], ["Ga", 0.1667, 0.1667, 0.1637], ["Ga", 0.3333, 0.5, 0.1637], ["Ga", 0.5, 0.8333, 0.1637], ["Ga", 0.5, 0.3333, 0.1637], ["Ga", 0.6667, 0.6667, 0.1637], ["Ga", 0.8333, 1.0, 0.1637], ["Ga", 0.6667, 0.1667, 0.1637], ["Ga", 0.8333, 0.5, 0.1637], ["Ga", 0.0, 0.8333, 0.1637], ["Ga", 1.0, 0.3333, 0.1637], ["N", 0.0, 0.5, 0.1772], ["N", 0.1667, 0.8333, 0.1772], ["N", 0.0, 0.0, 0.1772], ["N", 0.1667, 0.3333, 0.1772], ["N", 0.3333, 0.6667, 0.1772], ["N", 0.3333, 0.1667, 0.1772], ["N", 0.5, 0.5, 0.1772], ["N", 0.6667, 0.8333, 0.1772], ["N", 0.5, 0.0, 0.1772], ["N", 0.6667, 0.3333, 0.1772], ["N", 0.8333, 0.6667, 0.1772], ["N", 0.8333, 0.1667, 0.1772], ["Ga", 0.0, 0.5, 0.2183], ["Ga", 0.1667, 0.8333, 0.2183], ["Ga", 0.0, 0.0, 0.2183], ["Ga", 0.1667, 0.3333, 0.2183], ["Ga", 0.3333, 0.6667, 0.2183], ["Ga", 0.3333, 0.1667, 0.2183], ["Ga", 0.5, 0.5, 0.2183], ["Ga", 0.6667, 0.8333, 0.2183], ["Ga", 0.5, 0.0, 0.2183], ["Ga", 0.6667, 0.3333, 0.2183], ["Ga", 0.8333, 0.6667, 0.2183], ["Ga", 0.8333, 0.1667, 0.2183], ["N", 0.1667, 0.6667, 0.2318], ["N", 0.3333, 1.0, 0.2318], ["N", 0.1667, 0.1667, 0.2318], ["N", 0.3333, 0.5, 0.2318], ["N", 0.5, 0.8333, 0.2318], ["N", 0.5, 0.3333, 0.2318], ["N", 0.6667, 0.6667, 0.2318], ["N", 0.8333, 1.0, 0.2318], ["N", 0.6667, 0.1667, 0.2318], ["N", 0.8333, 0.5, 0.2318], ["N", 0.0, 0.8333, 0.2318], ["N", 1.0, 0.3333, 0.2318], ["H", 0.3333, 1.0, 0.2532], ["H", 0.1667, 0.1667, 0.2532], ["H", 0.3333, 0.5, 0.2532], ["H", 0.5, 0.8333, 0.2532], ["H", 0.6667, 0.6667, 0.2532], ["H", 0.6667, 0.1667, 0.2532], ["H", 0.8333, 0.5, 0.2532], ["H", 0.0, 0.8333, 0.2532], ["H", 1.0, 0.3333, 0.2532], ["O", 0.4773, 0.6906, 0.8749], ["Ta", 0.1887, 0.1693, 0.6506], ["Ta", 0.6015, 0.5803, 0.774], ["Ta", 0.7665, 0.1788, 0.8917], ["Ta", 0.5271, 0.8204, 0.6833], ["O", 0.6113, 0.828, 0.6499], ["O", 0.3245, 0.1985, 0.6254], ["O", 0.6318, 0.622, 0.8182], ["O", 0.4521, 0.4145, 0.7845], ["O", 0.2909, 0.8085, 0.8061], ["O", 0.159, 0.7993, 0.6294], ["Sc", 0.4774, 0.4371, 0.6972], ["O", 0.2974, 0.0537, 0.9091], ["O", 0.1581, 0.4849, 0.9106], ["Ta", 0.0323, 0.4381, 0.7645], ["Sc", 0.2723, 0.6434, 0.8815], ["Sc", 0.4677, 0.1495, 0.9344], ["O", 0.3232, 0.774, 0.6786], ["O", 0.8134, 0.2951, 0.6737], ["Ta", 0.4496, 0.7858, 0.7948], ["O", 0.7956, 0.6237, 0.782], ["O", 0.353, 0.7779, 0.9126], ["O", 0.5147, 0.5065, 0.961], ["O", 0.9903, 0.9346, 0.9075], ["O", 0.5542, 0.8324, 0.8264], ["Sc", 0.7983, 0.3142, 0.7205], ["O", 0.0023, 0.4801, 0.6301], ["O", 0.3501, 0.6965, 0.9633], ["O", 0.7761, 0.5576, 0.9099], ["O", 0.8635, 0.8897, 0.8268], ["O", 0.2086, 0.2459, 0.9065], ["Ta", 0.2003, 0.819, 0.8385], ["O", 0.4949, 0.1964, 0.6725], ["Sc", 0.1749, 0.3888, 0.8119], ["O", 0.3611, 0.8627, 0.8602], ["O", 0.6862, 0.3377, 0.6293], ["O", 0.1874, 0.3992, 0.7681], ["O", 0.0971, 0.6219, 0.7552], ["O", 0.7661, 0.805, 0.6176], ["O", 0.9927, 0.3274, 0.7281], ["Sc", 0.8456, 0.0048, 0.9382], ["O", 0.5013, 0.3513, 0.9197], ["Ta", 0.6646, 0.6754, 0.6484], ["Sc", 0.104, 0.3177, 0.882], ["Sc", 0.4638, 0.5969, 0.8401], ["O", 0.1095, 0.6468, 0.8563], ["O", 0.0474, 0.818, 0.8142], ["O", 0.0236, 0.4992, 0.9618], ["O", 0.9061, 0.3647, 0.8803], ["Ta", 0.6611, 0.4824, 0.9408], ["O", 0.9721, 0.9589, 0.9611], ["O", 0.0244, 0.673, 0.6716], ["O", 0.2965, 0.33, 0.6736], ["Ta", 0.1558, 0.0627, 0.8905], ["O", 0.611, 0.5557, 0.7345], ["O", 0.18, 0.3402, 0.9631], ["O", 0.51, 0.6294, 0.6846], ["Sc", 0.824, 0.5036, 0.6651], ["O", 0.1206, 0.47, 0.6744], ["O", 0.0815, 0.1433, 0.8605], ["O", 0.2488, 0.4566, 0.8543], ["O", 0.1402, 0.8071, 0.962], ["Sc", 0.3507, 0.9875, 0.6801], ["Ta", 0.8412, 0.7149, 0.8203], ["Sc", 0.1827, 0.672, 0.9398], ["Ta", 0.4417, 0.0565, 0.7494], ["O", 0.1815, 0.0155, 0.6714], ["O", 0.6531, 0.517, 0.6731], ["O", 0.494, 0.9408, 0.7694], ["O", 0.1183, 0.2924, 0.6265], ["O", 0.0149, 0.4077, 0.8039], ["O", 0.0539, 0.6932, 0.9115], ["O", 0.556, 0.7227, 0.7711], ["Sc", 0.1543, 0.3432, 0.7043], ["O", 0.3447, 0.5945, 0.8074], ["O", 0.9344, 0.1854, 0.9102], ["O", 0.5059, 0.0374, 0.6266], ["O", 0.3262, 0.9601, 0.7198], ["O", 0.3463, 0.1263, 0.7685], ["O", 0.6663, 0.3406, 0.9614], ["Sc", 0.9221, 0.5589, 0.8833], ["O", 0.8442, 0.4008, 0.7588], ["O", 0.3095, 0.338, 0.7258], ["O", 0.8138, 0.6491, 0.9622], ["O", 0.157, 0.1971, 0.8022], ["Sc", 0.5537, 0.8978, 0.869], ["O", 0.8199, 0.1753, 0.628], ["Ta", 0.1707, 0.6493, 0.6534], ["O", 0.0361, 0.0102, 0.6287], ["Sc", 0.3348, 0.3367, 0.9411], ["O", 0.8674, 0.1673, 0.9622], ["O", 0.8471, 0.6273, 0.8521], ["O", 0.8326, 0.6414, 0.6323], ["Sc", 0.508, 0.8556, 0.9407], ["O", 0.6366, 0.206, 0.9094], ["Sc", 0.2792, 0.2693, 0.7661], ["Ta", 0.625, 0.1736, 0.6521], ["O", 0.5248, 0.5434, 0.6252], ["O", 0.1849, 0.979, 0.8551], ["O", 0.5631, 0.0122, 0.6795], ["Sc", 0.0683, 0.0294, 0.8262], ["O", 0.9032, 0.7821, 0.7344], ["O", 0.5955, 0.1968, 0.7324], ["O", 0.8341, 0.4978, 0.7088], ["O", 0.346, 0.1889, 0.9623], ["Sc", 0.7473, 0.751, 0.7133], ["Sc", 0.9839, 0.7925, 0.9383], ["Sc", 0.0018, 0.8321, 0.6527], ["O", 0.2945, 0.6472, 0.627], ["Sc", 0.9114, 0.6168, 0.7445], ["O", 0.6512, 0.869, 0.7126], ["Sc", 0.0255, 0.3417, 0.9429], ["Ta", 0.9785, 0.3031, 0.6505], ["O", 0.8298, 0.7949, 0.6746], ["O", 0.6746, 0.8606, 0.9605], ["O", 0.6964, 0.093, 0.858], ["O", 0.0231, 0.1947, 0.6753], ["O", 0.6696, 0.971, 0.9081], ["O", 0.4948, 0.0116, 0.9598]]}, "definitions": "The barrier for holes is the channel's valence edge less the insulator's, and that for electrons is the insulator's conduction edge less the channel's. By our own rule, the glass's valence edge passes over one filled level for every 20 anions, which in oxides usually puts it 0.2 to 0.7 eV under the highest, and with nitrogen can put it further. Its conduction edge passes over up to as many empty levels that are spread over fewer than ten atoms.", "run_times": ["r²SCAN and HSE06 on the channel's crystal (4 atoms): 11 s on 16 vCPUs (Intel Xeon).", "melt, quench and vibrations of the glass with PET-MAD, 6 runs (104 atoms): 848 to 2,731 s each on 4 vCPUs (AMD EPYC, Intel Xeon).", "r²SCAN relaxation of the glass in the DFT code, 6 runs (104 atoms): 116 to 658 s each on 16 vCPUs (AMD EPYC, Intel Xeon).", "levels of the glass in the DFT code, once with HSE06 and twice with dielectric-dependent PBE0, 6 runs (104 atoms): 251 to 586 s each on 16 vCPUs (AMD EPYC, Intel Xeon).", "melt and quench of the insulator on the channel with PET-MAD, 10 runs (287 atoms): 589 to 1,990 s each on 16 vCPUs (AMD EPYC, Intel Xeon).", "r²SCAN relaxation of the stack in the DFT code, 10 runs (377 atoms): 336 to 905 s each on 16 vCPUs (AMD EPYC, Intel Xeon)."]}